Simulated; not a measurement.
{"formula": "NiP2", "space_group": "C2/c", "property": "the band gap in LAK, TASK, mTASK or HLE17, semilocal stand-ins for a hybrid", "method": {"name": "a meta-GGA made for gaps, starting from the crystal as relaxed in r²SCAN", "program": "VASP 6.6.1", "settings": {"functional": "TASK"}, "run_in": "TASK", "in_general": "Each meta-GGA is self-consistent on the ground state's structure and magnetic order, without spin–orbit coupling. In our tests against measured gaps, mean errors for s–p semiconductors and wide-gap insulators were: TASK +0.1 and −0.5 eV, mTASK +0.4 and +0.5, LAK −0.2 and −2.4, HLE17 −0.3 and −1.7, and r²SCAN −0.6 and −2.5. All were low for oxides with empty d shells, and TASK averaged −0.7 in oxides and fluorides. VASP gives the levels, and our own scripts find the band edges. Any check in GPAW calls Libxc through a wrapper of our own for LAK and HLE17, and makes some of its PAW files afresh."}, "values": {"band_gap_in_TASK_in_eV": 0.66, "excess_of_the_least_direct_gap_over_the_band_gap_in_TASK_in_eV": 0.04}, "structure": {"cell": {"a": 6.472, "b": 5.574, "c": 5.596, "beta": 119.16}, "sites": [["Ni", "4c", 0.25, 0.25, 0], ["P", "8f", 0.1953, 0.115, 0.3332]], "relaxed_in": "r²SCAN", "starting_structure": "a measured one from the Crystallography Open Database"}, "notes_on_the_results": {"notes": ["Band gap in TASK, by VASP, on the structure that r²SCAN gave: 0.66 eV, indirect, from a point near k = (0.44, 0.23, −0.41) to a point near k = (0.49, 0.02, −0.62). The least direct gap is 0.70 eV, at a point near k = (0.5, 0, −0.59). Here k is in the reciprocal axes of the conventional cell.", "Band gap in r²SCAN itself, by our DFT code in the ground state: 0.49 eV, indirect, from a point near k = (0.45, 0.22, −0.44) to a point near k = (0.5, 0, −0.62)."]}, "run_times": {"this_calculation": ["VASP, TASK ground state and band-edge search (6 atoms, 216 k-points): 3.5 min on 16 vCPUs (Intel Xeon)."]}}